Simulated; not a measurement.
{"formula": "K3CeBi2S6", "space_group": "C2/m", "property": "refractive index and optical absorption", "method": {"name": "r²SCAN+rVV10 by independent particles, moved to HSE06's gap, without excitons, local fields, phonons or spin–orbit coupling", "program": "dft", "known_error": "In our test on PbTe, whose gap spin–orbit coupling nearly closes, this method falsely made it a solar cell of 28% efficiency."}, "notes": ["Spin–orbit coupling, which is left out, splits a partly filled f shell, and may change the gap and this spectrum markedly.", "The onsets share the error of HSE06's gap. We have no test on such magnets, and in our tests on 44 magnetic insulators of 3d metals HSE06 missed the measured gap by 0.7 eV on average.", "Coordinates of k are in the reciprocal axes of the conventional cell.", "The remaining notes are on the crystal's structure and ground state.", "r²SCAN leaves the 4f electron of trivalent Ce at the Fermi level, which can make an insulator a metal. A partly filled 4f shell has several states in r²SCAN, and a calculation can end in one that is up to 0.1 eV per atom above the lowest.", "The ground state's two gaps alone don't show whether spin–orbit coupling has inverted the bands.", "With spin–orbit coupling a gap in r²SCAN+rVV10 is usually too narrow, unless the bands are inverted, so it needn't be nearer the real one than the gap without.", "r²SCAN+rVV10 can choose the wrong magnetic order, or give one to a crystal that really has none."], "caution": "Some of these results are doubtful; see the notes after them.", "structure": {"cell": {"a": 7.184, "b": 12.442, "c": 7.682, "beta": 108.16}, "sites": [["K", "2a", 0, 0, 0], ["K", "4g", 0, 0.3324, 0], ["Ce", "2d", 0, 0.5, 0.5], ["Bi", "4h", 0, 0.1666, 0.5], ["S", "4i", 0.2352, 0, 0.7128], ["S", "8j", 0.2387, 0.3321, 0.7124]], "relaxed_in": "r²SCAN+rVV10", "starting_structure": "a calculated one from the Alexandria database"}, "values": {"refractive_index_at_long_wavelengths": 2.27, "electronic_permittivity": 5.16, "refractive_index_at_589_nm": 2.36, "refractive_index_at_589_nm_by_polarisation": {"perpendicular to the ab plane": 2.24, "along b": 2.42, "along a": 2.42}, "birefringence_at_long_wavelengths": 0.154, "birefringence_at_589_nm": 0.179, "abbe_number": 21, "onset_of_direct_absorption_at_1_per_μm_eV": 4.95, "onset_above_band_gap_eV": 1.95, "onset_of_direct_absorption_at_10_per_μm_eV": 5.12, "direct_absorption_at_589_nm_per_μm": 0, "efficiency_of_an_ideal_solar_cell_0.5_μm_thick_by_direct_absorption_percent": 1.2}, "ground_state": {"method": "r²SCAN+rVV10", "program": "dft", "energy_above_hull_meV_per_atom": 0, "magnetic_order": "ferromagnetic", "kind_of_order_is_decided_in_this_method": false}, "notes_on_the_results": {"notes": ["Spin–orbit coupling takes much of r²SCAN+rVV10's gap, so this spectrum, which lacks it, may be far from the real one.", "Every transition is moved up by 2.05 eV, which makes the least direct gap 3.01 eV, as in HSE06. That is also its band gap, to within 0.02 eV.", "The transition across r²SCAN+rVV10's least direct gap, at the zone-boundary point k = (0, 0, 0.5), is forbidden or nearly so: its Kane energy 2|p|²/m is under 0.01 eV. The first transition at that point whose mean Kane energy is 1 eV or more lies 2.13 eV higher.", "Direct absorption that is under 1 per μm, but can still matter in a thick piece, begins at the least direct gap of 3.01 eV.", "Some polarisation reaches 1 per μm at 3.43 eV, and each has done so by 4.50 eV. But they don't all reach it at once until 4.98 eV.", "Up to 10 eV, the mean ε₂, smoothed by 0.1 eV, has peaks of 16 at 6.0 eV and 6.4 at 9.2 eV.", "Sunlight (AM1.5G) offers 1.8 mA/cm² above the band gap of 3.00 eV, of which a film 500 nm thick on a mirror, with no reflection at its front, absorbs 0.5. With only the radiative loss of a perfect absorber with that gap, a film's efficiency would be 1.2%. That is as uncertain as the absorption near the edge.", "The shift exceeds the gap that it corrects, so the strength of the absorption near the edge is uncertain. Where that absorption is strong, the index is uncertain too, even at long wavelengths. In a magnet one shift for all transitions is crude, and those within an ion's own shell, which colour many such crystals, are missing. With Bi, spin–orbit coupling could lower the edge by anything from almost nothing to about 1.2 eV, and no value from this spectrum is corrected for that. If p, d or f levels of Bi form a band edge, spin–orbit coupling mixes them, which can brighten a weak or forbidden transition, though not one that parity forbids, and can shrink the spread between polarisations. r²SCAN+rVV10 misplaces the f levels of Ce, so the transitions from or to them are unreliable.", "The remaining notes are on the crystal's structure and ground state.", "The magnetic order is undecided, since the lowest states are too close to rank with confidence. The spins lie 7.2 Å or more apart and hardly couple, so they would be paramagnetic at all but the lowest temperatures.", "Beside the open 4f shell of trivalent Ce, the gap in r²SCAN+rVV10 usually opens at the 4f levels, and one of this size was typically a third of HSE06's in our tests."]}, "run_times": {"this_property": ["HSE06 single point with band energies (12 atoms, 3×3×3 k-mesh, bands at 7 k-points, spin-polarised): 4.3 min on 16 vCPUs (Intel Xeon).", "r²SCAN+rVV10 single point with independent-particle optics, 2 runs (12 atoms, 180 k-points, spin-polarised): 1.8 min (1 k-point for the optics, 31 empty bands) and 11 min (71 empty bands, k·p interpolation between the k-points) on 16 vCPUs (Intel Xeon).", "Together these used 4.6 vCPU-hours."]}}